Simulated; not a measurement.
{"subject": "Diffusion of one Mo adatom on Al(111) under 1.5% of biaxial tension", "series": ["Adatoms on Al(111) under 1.5% of biaxial tension, in which the adatom changes", "Mo adatoms on Al(111), under strain, in which the biaxial strain changes"], "substrate": "The cell has Al₆₄ and one adatom, in 11.45 × 11.45 Å at 60°, and is 22.4 Å high. It was cut from the fcc crystal (a = 3.990 Å in r²SCAN+rVV10), with close-packed rows along x, and its lowest 32 atoms are held. The clean slab was relaxed in each semilocal method, also from one random shake, which found nothing lower by over 0.02 eV. No other reconstruction was tried, whatever the real face does.", "method": {"r²SCAN+rVV10": "Plane-wave PAW in the DFT code, with a cutoff of 450 eV (the middle of a smooth one), 3 × 3 k-points centred on Γ, Gaussian smearing of 0.15 eV extrapolated to zero, and a dipole correction. Spin is collinear, with a free moment. Each site and saddle is converged to 0.03 eV/Å on DFT's own forces, and each saddle's DFT curvature along its path is negative or nearly zero, unless a doubt says otherwise. Forces had an SCF tolerance of 1e-6 eV an atom, which is looser than the default. Each energy had the default, and the program's search for lower electronic states.", "PBEsol": "Converged in the same way at its own lattice constant (+0.6%), with a cutoff of 420 eV. r²SCAN+rVV10's points didn't give its barriers, so it had a search of its own, from those paths.", "RPBE": "Converged in the same way at its own lattice constant (+1.9%), with a cutoff of 420 eV. r²SCAN+rVV10's points didn't give its barriers, so it had a search of its own, from those paths.", "search": "The learned potential PET-MAD-S v1.6.0 and then PET-OMat-S v1.0.0, corrected to this case's 28 r²SCAN+rVV10 points, proposed the structures. From 6 unlike places it found 3 sites and traced 4 paths between sites, and 3 exchanges with one surface atom, of which DFT followed the lowest if it came within about 0.6 eV of the hops. Every energy here is DFT's, but which sites a saddle joins, and the stability of each point in other directions, rest on that corrected potential.", "left_out": "The energies have no zero-point or thermal part, and no spin–orbit coupling. The cell is neutral, and the surface has no defects but those named."}, "known_errors": ["No measurement on a strained, capped, alloyed or partly covered metal was compared. Against 87 measured barriers on flat faces, mostly of metals, r²SCAN+rVV10's median error is 26% (0.08 eV), more often too high than too low, which misses our mark of 20%. Between cases that share an adatom or a substrate and differ by over 0.1 eV, it has the right order in 169 of 186 pairs, with a mean error of 47% of the mean difference. The measurements have errors too, and those of different laboratories sometimes differ severalfold. On the 67 that all three have, the median errors are 25% in r²SCAN+rVV10, 26% in PBEsol and 19% in RPBE.", "Against 26 measured adsorption energies of metal atoms, nearly all on metals, r²SCAN+rVV10's median error is 26% (0.53 eV; always guessing the measured median gives 15%), and it binds too strongly in 21. That misses our mark of 10%.", "A harder search from other starts, begun on another potential, was made for 24 random cases of this sort. It changed none of 31 barriers by over 0.03 eV, and 2 more had a value in only one of the searches. Rearranged structures are only met by chance, and it met one over 0.1 eV below the usual search's lowest in 1 of those cases. In one its lowest site was 1.6 eV (20%) higher.", "In 15 random cases on flat metals, two more layers with a finer k-mesh and more vacuum changed barriers by a mean of 0.01 eV (2% of their mean size) and at most 0.03 eV, and adsorption energies by a mean of 0.04 eV (1% or less of their mean size) and at most 0.14 eV. In 1 case the larger cell gave no barrier. In one more the two cells' lowest sites were unlike structures, 2.8 eV apart.", "In 11 random cases on flat metals, a wider cell changed barriers by a mean of 0.01 eV (3% of their mean size) and at most 0.07 eV, and adsorption energies by a mean of 0.04 eV (1% of their mean size) and at most 0.11 eV. In one more the two cells' lowest sites were unlike structures, 1.1 eV apart."], "meanings": "An adsorption energy is from the clean slab and the free atom, and is negative where the atom binds. A barrier for hopping is the highest saddle on the lowest route that was found from the adatom's lowest site to a copy of it, less that site's energy. A structure counts as rearranged, and not as a site, if an atom of the slab has left its place, or if the adatom lies over 2 Å below where it would touch the slab from above (by covalent radii). In an exchange the adatom takes a surface atom's place, and that atom becomes the adatom. Its barrier also counts from the lowest site.", "doubts": ["Some of these results are doubtful; see the notes after them."], "energies_eV": {"barrier for hopping, in the easiest direction": {"r²SCAN+rVV10": 0.113, "PBEsol": 0.486, "RPBE": 0.429}, "barrier for exchange with a surface atom": {"r²SCAN+rVV10": 0.235, "PBEsol": 0.126, "RPBE": 0.106}, "adsorption energy": {"r²SCAN+rVV10": -2.634, "PBEsol": -3.917, "RPBE": -2.909}, "energy after an exchange, from the adatom's lowest site": {"r²SCAN+rVV10": -2.115}}, "agreement_between_methods": ["The barrier for hopping spans 0.373 eV among these 3 methods, or 109% of their mean size.", "The adsorption energy spans 1.283 eV among these 3 methods, or 41% of their mean size.", "Of the easiest hop and exchange, the easiest hop is lower in r²SCAN+rVV10, while exchange is lower in PBEsol and RPBE.", "They agree on the sign of each energy that more than one of them gives."], "rates_per_second": {"about": "At 25, 100, 250 and 400 °C, for crossing one copy of that saddle from the site that its barrier counts from, by transition-state theory with no tunnelling or recrossing. Every method takes r²SCAN+rVV10's prefactors, which treat the adatom alone, on a held slab, as a quantum harmonic oscillator. The prefactors haven't been checked against measurements, and an error of 0.1 eV in a barrier changes a rate 49-fold at 25 °C and 5.6-fold at 400 °C.", "hopping, in the easiest direction": {"prefactor": "3.6e12, 3.6e12, 3.6e12, 3.6e12 (from vibrations of 2.5, 4.0 and 4.1 THz at the site, and 2.8 and 4.1 THz across the saddle)", "note": "The barrier is under 3 kT from 250 °C in r²SCAN+rVV10. The motion is then no longer by separate hops, and the rate is only a scale.", "r²SCAN+rVV10": "4.4e10, 1.1e11, 2.9e11, 5.1e11", "PBEsol": "2.2e4, 9.8e5, 7.4e7, 8.2e8", "RPBE": "2.0e5, 5.8e6, 2.6e8, 2.2e9", "fastest_over_slowest": "2.0e6, 1.1e5, 3.9e3, 6.2e2"}, "exchange with a surface atom": {"prefactor": "3.6e12, 3.6e12, 3.6e12, 3.6e12 (assumed to be that for hopping in the easiest direction, so these rates may be tenfold off or more)", "note": "The barrier is under 3 kT from 250 °C in PBEsol and RPBE. The motion is then no longer by separate hops, and the rate is only a scale.", "r²SCAN+rVV10": "3.9e8, 2.4e9, 1.9e10, 6.2e10", "PBEsol": "2.7e10, 7.1e10, 2.2e11, 4.1e11", "RPBE": "5.8e10, 1.3e11, 3.4e11, 5.7e11", "fastest_over_slowest": "1.5e2, 55, 17, 9.2"}}, "routes_in_r²SCAN+rVV10": {"barrier for hopping, in the easiest direction": "Routes of this height span the whole plane. On the corrected potential one of them has 3 moves, of 1.0, 1.0 and 1.2 Å, and advances by (-1.4, -2.5) Å.", "barrier for exchange with a surface atom": "On the corrected potential the Al atom that is pushed out ends 1.8 Å from where the adatom was."}, "sites_and_saddles_in_r²SCAN+rVV10": {"lowest site": {"place": "a bridge", "nearest_neighbours_A": "2 Al at 2.49, 1 Al at 2.69, 1 Al at 2.80", "height_over_the_clean_slab's_outermost_atom_A": 1.74, "most_displaced_atom_of_the_slab": "Al, by 0.37 Å", "adatom's_Bader_charge_e": -1.36, "adatom's_Hirshfeld_moment_muB": 2.65, "cell's_moment_muB": 2.88, "change_in_the_work_function_eV": -0.31, "atoms_around_the_adatom_A": "Mo 0.00 0.00 0.00; Al 0.71 -1.55 -1.81; Al -0.99 1.39 -1.81; Al 1.90 1.10 -1.55; Al -2.07 -1.20 -1.47; Al 0.56 0.32 -3.99; Al 0.59 3.73 -1.73; Al 3.52 -1.36 -1.74"}, "saddle of the hop": {"energy_over_the_lowest_site_eV": 0.113, "place": "an fcc hollow (above no atom of the second layer)", "nearest_neighbours_A": "1 Al at 2.58, 1 Al at 2.59, 1 Al at 2.61", "height_over_the_clean_slab's_outermost_atom_A": 1.95, "most_displaced_atom_of_the_slab": "Al, by 0.11 Å", "adatom's_Bader_charge_e": -1.01, "adatom's_Hirshfeld_moment_muB": 3.43, "cell's_moment_muB": 3.51, "change_in_the_work_function_eV": -0.38, "adatom's_rough_share_of_the_motion_along_the_path": 0.63, "atoms_around_the_adatom_A": "Mo 0.00 0.00 0.00; Al 1.43 -0.94 -1.94; Al -0.10 1.71 -1.94; Al -1.57 -0.90 -1.89; Al 2.75 1.59 -1.89; Al -0.09 -3.36 -1.92; Al -2.96 1.61 -1.92"}, "saddle of the exchange": {"energy_over_the_lowest_site_eV": 0.235, "nearest_neighbours_A": "1 Al at 2.41, 2 Al at 2.46, 1 Al at 2.65", "height_over_the_clean_slab's_outermost_atom_A": 1.29, "most_displaced_atom_of_the_slab": "Al, by 1.12 Å, with its neighbours 1 Mo at 2.41, 2 Al at 2.52 Å", "adatom's_Hirshfeld_moment_muB": 1.31, "cell's_moment_muB": 1.5, "change_in_the_work_function_eV": -0.13, "adatom's_rough_share_of_the_motion_along_the_path": 0.02, "atoms_around_the_adatom_A": "Mo 0.00 0.00 0.00; Al 0.00 -2.36 -0.51; Al 1.77 1.26 -1.15; Al -1.77 1.26 -1.15; Al 0.00 -0.18 -2.65; Al 2.46 -1.37 -1.09; Al -2.46 -1.37 -1.09; Al 0.00 3.42 -1.23"}, "end of the exchange": {"energy_over_the_lowest_site_eV": -2.115, "nearest_neighbours_A": "1 Al at 2.51, 4 Al at 2.52, 2 Al at 2.73, 1 Al at 2.80, 1 Al at 2.83", "height_over_the_clean_slab's_outermost_atom_A": -0.42, "most_displaced_atom_of_the_slab": "Al, by 1.54 Å, with its neighbours 1 Mo at 2.51, 2 Al at 2.59 Å", "adatom's_Hirshfeld_moment_muB": 0.0, "change_in_the_work_function_eV": 0.0, "atoms_around_the_adatom_A": "Mo 0.00 0.00 0.00; Al -1.60 -0.93 1.70; Al 0.82 2.26 0.75; Al 2.37 -0.42 0.75; Al 0.65 -1.42 -1.98; Al -0.91 1.27 -1.98; Al 0.45 -2.66 0.42; Al -2.08 1.72 0.42; Al 1.93 1.12 -1.68; Al -2.09 -1.21 -1.48; Al -3.93 -0.58 0.61; Al -2.46 -3.12 0.61; Al 0.58 0.34 -4.10"}, "other site 1": {"energy_over_the_lowest_site_eV": 0.094, "nearest_neighbours_A": "1 Al at 2.40, 2 Al at 2.47, 1 Al at 2.87", "height_over_the_clean_slab's_outermost_atom_A": 1.24, "most_displaced_atom_of_the_slab": "Al, by 0.71 Å", "adatom's_Hirshfeld_moment_muB": 1.39, "cell's_moment_muB": 1.6, "change_in_the_work_function_eV": -0.19, "atoms_around_the_adatom_A": "Mo 0.00 0.00 0.00; Al 1.71 0.99 -1.35; Al -2.14 0.65 -1.04; Al -0.51 -2.18 -1.04; Al -0.25 -0.14 -2.85; Al -0.33 2.74 -1.05; Al 2.21 -1.66 -1.05; Al -3.34 -1.93 -1.22"}}, "in_the_other_searches": {"PBEsol": {"lowest site": {"nearest_neighbours_A": "1 Al at 2.39, 2 Al at 2.46, 1 Al at 2.75, 2 Al at 2.77", "size_of_the_adatom's_moment_muB": 0.0}, "saddle of the easiest hop": {"place": "0.5 Å from a bridge", "nearest_neighbours_A": "1 Al at 2.37, 1 Al at 2.49, 1 Al at 2.55, 1 Al at 2.73", "size_of_the_adatom's_moment_muB": 0.0}}, "RPBE": {"lowest site": {"nearest_neighbours_A": "1 Al at 2.43, 2 Al at 2.49, 1 Al at 2.77, 2 Al at 2.80", "size_of_the_adatom's_moment_muB": 0.0}, "saddle of the easiest hop": {"place": "0.5 Å from an fcc hollow (above no atom of the second layer)", "nearest_neighbours_A": "1 Al at 2.43, 1 Al at 2.56, 1 Al at 2.59, 1 Al at 2.87", "size_of_the_adatom's_moment_muB": 1.43}}}, "clean_surface": {"work_function_eV": {"r²SCAN+rVV10": 4.07, "PBEsol": 4.03, "RPBE": 3.89}}, "free_atom": {"moment_muB": {"r²SCAN+rVV10": 6.0, "PBEsol": 6.0, "RPBE": 6.0}}, "notes_on_the_results": {"doubts": ["The separate search in PBEsol and RPBE gave a lower barrier for exchange with a surface atom. Its saddle isn't quite r²SCAN+rVV10's, so the difference may be a missed path's, and not the functional's.", "The methods give the adatom unlike spins at its lowest site, with 2.7 μB in r²SCAN+rVV10, 0.0 μB in PBEsol and 0.0 μB in RPBE."]}, "run_times": ["r²SCAN+rVV10 relaxation of a bulk metal in the DFT code (1 atoms): 7 s on 8 vCPUs (AMD EPYC).", "r²SCAN+rVV10 relaxation of a clean slab (64 atoms): 76 s on 16 vCPUs (AMD EPYC).", "search for sites and paths on the learned potential PET-MAD-S v1.6.0 (65 atoms): 410 s on 8 vCPUs (AMD EPYC).", "r²SCAN+rVV10 single points that steer the search in the DFT code, 6 runs (65 atoms): 40 to 162 s each on 16 vCPUs (AMD EPYC, Intel Xeon).", "search for sites and paths on the learned potential PET-OMat-S v1.0.0, corrected to the DFT points so far, 13 runs (65 atoms): 119 to 315 s each on 8 vCPUs (AMD EPYC, Intel Xeon).", "r²SCAN+rVV10 points that settle a minimum, and its search for lower states, in the DFT code, 4 runs (65 atoms): 119 to 517 s each on 16 vCPUs (AMD EPYC, Intel Xeon).", "r²SCAN+rVV10 points that settle a saddle, and its search for lower states, in the DFT code, 4 runs (65 atoms): 165 to 303 s each on 16 vCPUs (AMD EPYC, Intel Xeon).", "r²SCAN+rVV10 single point of a clean slab, with the search for lower states, in the DFT code (64 atoms): 352 s on 16 vCPUs (Intel Xeon).", "r²SCAN+rVV10 states of a free atom in the DFT code (1 atoms): 25 s on 8 vCPUs (AMD EPYC).", "r²SCAN+rVV10 single points for the adatom's vibrations in the DFT code, 2 runs (65 atoms): 292 to 492 s each on 16 vCPUs (AMD EPYC 9755, Intel Xeon).", "PBEsol relaxation of a bulk metal in the DFT code (1 atoms): 5 s on 8 vCPUs (AMD EPYC).", "PBEsol relaxation of a clean slab, 2 runs (64 atoms): 25 to 54 s each on 16 vCPUs (AMD EPYC, Intel Xeon).", "PBEsol single point of a clean slab, with the search for lower states, in the DFT code (64 atoms): 54 s on 16 vCPUs (AMD EPYC).", "PBEsol states of a free atom in the DFT code (1 atoms): 10 s on 8 vCPUs (AMD EPYC).", "PBEsol points that settle a minimum, and its search for lower states, in the DFT code, 5 runs (65 atoms): 107 to 197 s each on 16 vCPUs (AMD EPYC, Intel Xeon).", "PBEsol points that settle a saddle, and its search for lower states, in the DFT code, 3 runs (65 atoms): 319 to 356 s each on 16 vCPUs (AMD EPYC, Intel Xeon).", "PBEsol single points that steer the search in the DFT code, 2 runs (65 atoms): 45 to 76 s each on 16 vCPUs (AMD EPYC 9755).", "RPBE relaxation of a bulk metal in the DFT code (1 atoms): 6 s on 8 vCPUs (AMD EPYC).", "RPBE relaxation of a clean slab, 2 runs (64 atoms): 21 to 111 s each on 16 vCPUs (Intel Xeon).", "RPBE single point of a clean slab, with the search for lower states, in the DFT code (64 atoms): 103 s on 16 vCPUs (Intel Xeon).", "RPBE states of a free atom in the DFT code (1 atoms): 9 s on 8 vCPUs (AMD EPYC).", "RPBE points that settle a minimum, and its search for lower states, in the DFT code, 5 runs (65 atoms): 77 to 305 s each on 16 vCPUs (AMD EPYC, Intel Xeon).", "RPBE points that settle a saddle, and its search for lower states, in the DFT code, 4 runs (65 atoms): 176 to 611 s each on 16 vCPUs (AMD EPYC, Intel Xeon).", "RPBE single points that steer the search in the DFT code, 3 runs (65 atoms): 32 to 73 s each on 16 vCPUs (AMD EPYC 9755, Intel Xeon 6975P-C)."]}